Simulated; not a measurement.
{"material": "amorphous Ti₀.₆Si₀.₄O₁.₄₅N₀.₃₆ on InP", "family": "amorphous insulators on silicon, germanium and other cubic channels", "design": {"channel": "InP", "host": "Ti", "guest": "Si", "share": 0.4, "nitrogen": 0.2}, "what": "one periodic stack of amorphous Ti₀.₆Si₀.₄O₁.₄₅N₀.₃₆ and InP(001), with two interfaces", "formula": "In48Ti33N22O89P40Si22", "method": "A stack is periodic, with two abrupt interfaces on InP(001), and has no native oxide, interlayer, hydrogen or fixed charge. Both of the channel's faces end in In. The insulator has just enough extra anions to take the electrons of the faces' cut bonds. The insulator was melted and quenched between the faces by the learned potential PET-MAD, with every mass set to 25 u, under restraints that keep the channel whole, its back bonds free of anions, the anions apart and the film unpolarised. Then r²SCAN relaxed it for up to about eight steps at one k-point, with the channel's inner planes held, and lined up the two sides by the potentials at their atoms. The insulator's edges are medians over 6 cells of the glass alone, which PET-MAD quenched and r²SCAN relaxed. They are from PBE0 with 1/ε∞ of exact exchange, in one snapshot of PET-MAD's zero-point and 300 K vibrations. The channel's edges are HSE06's at r²SCAN's lattice, with the valence edge raised as spin–orbit coupling raises r²SCAN's. The code is our DFT code, but for the channel's lattice and spin–orbit shift and the glass's ε∞, which are VASP's.", "check_against_measurements": {"summary": "This method failed its check, against internal photoemission from one group on 12 channels and photoemission from seven groups on silicon. Between channels, a change in the insulator's conduction edge over the channel's valence edge was 0.68 eV off (root mean square), where 0.5 was allowed and predicting no change gives 0.70. A change of insulator was 0.69 eV off for electrons, against 0.64, and 0.87 for holes, against 0.92. Without silica, both were about twice as far off as predicting no change. Against internal photoemission, the conduction edges of insulators other than silica lay 0.5 eV too low on silicon, on average, and 0.5 eV too high on germanium. Barriers for holes were 0.7 eV too high on average, and Al₂O₃'s and HfO₂'s on silicon 0.9 to 2.3 eV too high. Nine of the alloy channels weren't compared, SiGe among them. The channel's gap, which the barrier for electrons subtracts, is unchecked, as are the density, the permittivity and the bonds.", "properties": {}}, "caveats": ["The potential feels no long-range field, and it sets where the ions near the interface end up, and so the interface's dipole. Melting eight pairs again in r²SCAN moved their mean barriers by up to 0.7 eV, and the standard errors leave that out.", "A stack has a gap if r²SCAN gives it over 0.3 eV at its one k-point. The others are averaged in, and the mean is unsound if they are the majority.", "By our own rule, a cell is partly crystallised if its cations' strongest Bragg peak is over half a perfect crystal's. Glassy ones have 0.15 to 0.4 of it, and some lie between.", "The hybrid's gaps of these glasses can miss those of real films by about 2 eV either way. Silica's is 9.9 eV against a measured 8.9 (Afanas'ev and Stesmans, 2000)."], "this_stack": {"electron_barrier_ev": 1.542, "hole_barrier_ev": 1.849, "r2scan_gap_at_one_k_point_ev": 1.489}, "mean_of_all_stacks": {"electron_barrier_ev": 1.77, "hole_barrier_ev": 1.621, "percent_with_a_gap": 100.0}, "partly_crystallised": false, "strongest_bragg_peak_of_the_cations": 0.132, "mean_atom_of_the_channel_faces": {"bonds_to_insulator_anions": 2.562, "bonds_to_insulator_cations": 0.438, "bonds_along_the_face": 0.0, "share_with_under_four_bonds": 0.062}, "largest_force_left_ev_angstrom": 0.061, "quench_ps": 14.1, "structure_from_learned_potential": {"lattice_angstrom": [[11.81, 0.0, 0.0], [0.0, 11.81, 0.0], [0.0, 0.0, 33.446]], "sites_fractional": [["In", 0.9954, 0.9716, 0.4494], ["In", 0.2441, 0.2576, 0.4374], ["In", 0.9893, 0.524, 0.4467], ["In", 0.2743, 0.7517, 0.4343], ["In", 0.5413, 0.0173, 0.4469], ["In", 0.757, 0.2762, 0.4363], ["In", 0.5313, 0.5063, 0.4553], ["In", 0.7425, 0.7579, 0.4284], ["P", 0.1118, 0.3867, 0.3992], ["P", 0.3858, 0.1267, 0.4027], ["P", 0.135, 0.8822, 0.3958], ["P", 0.3929, 0.6076, 0.3993], ["P", 0.6218, 0.3898, 0.3949], ["P", 0.8838, 0.1243, 0.4032], ["P", 0.6165, 0.8901, 0.3912], ["P", 0.8759, 0.6304, 0.3932], ["In", 0.0007, 0.251, 0.3546], ["In", 0.2578, 0.0082, 0.3536], ["In", 0.0091, 0.7577, 0.3522], ["In", 0.2496, 0.5003, 0.3548], ["In", 0.5017, 0.2523, 0.3536], ["In", 0.7594, 0.0107, 0.3528], ["In", 0.4956, 0.745, 0.3524], ["In", 0.752, 0.5032, 0.3507], ["P", 0.125, 0.125, 0.309], ["P", 0.375, 0.375, 0.309], ["P", 0.125, 0.625, 0.309], ["P", 0.375, 0.875, 0.309], ["P", 0.625, 0.125, 0.309], ["P", 0.875, 0.375, 0.309], ["P", 0.625, 0.625, 0.309], ["P", 0.875, 0.875, 0.309], ["In", 0.0, 0.0, 0.2648], ["In", 0.25, 0.25, 0.2648], ["In", 0.0, 0.5, 0.2648], ["In", 0.25, 0.75, 0.2648], ["In", 0.5, 0.0, 0.2648], ["In", 0.75, 0.25, 0.2648], ["In", 0.5, 0.5, 0.2648], ["In", 0.75, 0.75, 0.2648], ["P", 0.125, 0.375, 0.2207], ["P", 0.375, 0.125, 0.2207], ["P", 0.125, 0.875, 0.2207], ["P", 0.375, 0.625, 0.2207], ["P", 0.625, 0.375, 0.2207], ["P", 0.875, 0.125, 0.2207], ["P", 0.625, 0.875, 0.2207], ["P", 0.875, 0.625, 0.2207], ["In", 0.0, 0.25, 0.1765], ["In", 0.25, 0.0, 0.1765], ["In", 0.0, 0.75, 0.1765], ["In", 0.25, 0.5, 0.1765], ["In", 0.5, 0.25, 0.1765], ["In", 0.75, 0.0, 0.1765], ["In", 0.5, 0.75, 0.1765], ["In", 0.75, 0.5, 0.1765], ["P", 0.125, 0.125, 0.1324], ["P", 0.375, 0.375, 0.1324], ["P", 0.125, 0.625, 0.1324], ["P", 0.375, 0.875, 0.1324], ["P", 0.625, 0.125, 0.1324], ["P", 0.875, 0.375, 0.1324], ["P", 0.625, 0.625, 0.1324], ["P", 0.875, 0.875, 0.1324], ["In", 0.0021, 0.9962, 0.0872], ["In", 0.2535, 0.2469, 0.0854], ["In", 0.9999, 0.5006, 0.0872], ["In", 0.2465, 0.7545, 0.0866], ["In", 0.494, 0.0022, 0.0879], ["In", 0.7426, 0.2602, 0.0862], ["In", 0.5013, 0.4975, 0.0891], ["In", 0.7545, 0.7458, 0.0902], ["P", 0.1253, 0.3775, 0.0419], ["P", 0.3831, 0.1266, 0.0385], ["P", 0.1182, 0.872, 0.0395], ["P", 0.375, 0.6213, 0.047], ["P", 0.6276, 0.3942, 0.0413], ["P", 0.8741, 0.1261, 0.0434], ["P", 0.6143, 0.8555, 0.049], ["P", 0.877, 0.6315, 0.0439], ["In", 0.988, 0.2664, 0.998], ["In", 0.2306, 0.0143, 0.9971], ["In", 0.0026, 0.7247, 0.9914], ["In", 0.2661, 0.4963, 0.9993], ["In", 0.5064, 0.2735, 0.9953], ["In", 0.7224, 0.0036, 0.0147], ["In", 0.5024, 0.7298, 0.9994], ["In", 0.7524, 0.5397, 0.9903], ["N", 0.2663, 0.1818, 0.5489], ["O", 0.4392, 0.3903, 0.5823], ["O", 0.9851, 0.0439, 0.5127], ["O", 0.3196, 0.0218, 0.6058], ["N", 0.467, 0.8486, 0.6367], ["N", 0.553, 0.0611, 0.7922], ["Si", 0.0266, 0.3229, 0.7005], ["Ti", 0.9464, 0.6587, 0.825], ["Si", 0.9206, 0.4581, 0.7689], ["Si", 0.6758, 0.0607, 0.7151], ["O", 0.162, 0.703, 0.5309], ["O", 0.376, 0.8296, 0.9748], ["N", 0.953, 0.6564, 0.491], ["Si", 0.5695, 0.2574, 0.5018], ["Si", 0.1893, 0.6072, 0.927], ["N", 0.9164, 0.6689, 0.6596], ["Si", 0.8826, 0.6449, 0.9041], ["O", 0.9964, 0.9945, 0.7644], ["O", 0.1225, 0.2437, 0.8992], ["Ti", 0.0758, 0.8496, 0.9055], ["Si", 0.9953, 0.1262, 0.6474], ["Ti", 0.2729, 0.8083, 0.5329], ["Ti", 0.1615, 0.2596, 0.5813], ["O", 0.9857, 0.4213, 0.6696], ["Ti", 0.9914, 0.5621, 0.691], ["O", 0.7761, 0.0278, 0.5298], ["N", 0.3193, 0.557, 0.9392], ["Ti", 0.6241, 0.5911, 0.9101], ["O", 0.1526, 0.8051, 0.7163], ["O", 0.7513, 0.0505, 0.9173], ["O", 0.2816, 0.9561, 0.675], ["O", 0.7648, 0.044, 0.7528], ["O", 0.1627, 0.3096, 0.6983], ["Si", 0.4017, 0.7236, 0.6205], ["O", 0.2257, 0.8857, 0.7886], ["Ti", 0.5129, 0.2111, 0.6757], ["Ti", 0.2493, 0.2352, 0.9362], ["N", 0.4916, 0.0677, 0.6561], ["O", 0.7136, 0.8074, 0.6501], ["O", 0.5712, 0.6955, 0.8667], ["O", 0.1484, 0.5762, 0.6988], ["N", 0.6421, 0.2346, 0.9522], ["Si", 0.6328, 0.1001, 0.9358], ["O", 0.0467, 0.2126, 0.5474], ["Ti", 0.133, 0.0957, 0.5169], ["O", 0.3442, 0.7663, 0.578], ["Ti", 0.9117, 0.9918, 0.7189], ["O", 0.9233, 0.229, 0.9408], ["O", 0.1407, 0.6454, 0.454], ["O", 0.7974, 0.6854, 0.816], ["O", 0.318, 0.4266, 0.7404], ["O", 0.6232, 0.1653, 0.469], ["Ti", 0.5949, 0.3128, 0.5937], ["Si", 0.2223, 0.5775, 0.6579], ["Ti", 0.3291, 0.367, 0.5262], ["N", 0.6395, 0.3817, 0.49], ["O", 0.3753, 0.2576, 0.693], ["O", 0.1613, 0.1797, 0.9764], ["O", 0.7063, 0.1123, 0.8411], ["O", 0.9716, 0.7284, 0.8798], ["Si", 0.4249, 0.4548, 0.6279], ["Si", 0.2889, 0.3626, 0.6989], ["O", 0.558, 0.6827, 0.5438], ["O", 0.4343, 0.5002, 0.5147], ["O", 0.4902, 0.4614, 0.8957], ["O", 0.8657, 0.4001, 0.4697], ["O", 0.1249, 0.5845, 0.623], ["N", 0.889, 0.12, 0.6095], ["O", 0.4418, 0.4988, 0.8172], ["O", 0.3031, 0.6899, 0.6533], ["O", 0.6587, 0.7069, 0.7205], ["Ti", 0.7726, 0.3213, 0.9397], ["Ti", 0.5398, 0.1518, 0.8362], ["O", 0.8913, 0.5514, 0.7323], ["O", 0.2355, 0.9718, 0.5361], ["Si", 0.529, 0.4368, 0.8472], ["O", 0.6001, 0.9395, 0.713], ["O", 0.8427, 0.3773, 0.9859], ["N", 0.3068, 0.456, 0.6575], ["O", 0.1542, 0.1225, 0.4662], ["O", 0.6556, 0.4865, 0.8516], ["O", 0.1237, 0.5186, 0.8964], ["O", 0.1058, 0.183, 0.626], ["Ti", 0.0175, 0.6961, 0.6162], ["O", 0.2094, 0.4212, 0.8196], ["O", 0.5995, 0.0169, 0.9718], ["Ti", 0.1417, 0.3896, 0.8672], ["Si", 0.3733, 0.4351, 0.9225], ["O", 0.7589, 0.9155, 0.8518], ["Ti", 0.5298, 0.7697, 0.4999], ["O", 0.0772, 0.9321, 0.8572], ["Ti", 0.569, 0.8092, 0.7441], ["O", 0.7552, 0.6974, 0.8972], ["O", 0.89, 0.5442, 0.87], ["N", 0.6114, 0.9158, 0.4992], ["O", 0.5436, 0.0862, 0.8971], ["Si", 0.7898, 0.04, 0.8714], ["O", 0.995, 0.3603, 0.7456], ["O", 0.7856, 0.5611, 0.5286], ["N", 0.6634, 0.0126, 0.6012], ["O", 0.9824, 0.8479, 0.9471], ["O", 0.4186, 0.7851, 0.742], ["O", 0.4528, 0.0248, 0.5432], ["N", 0.6038, 0.6315, 0.9617], ["O", 0.5212, 0.3656, 0.6465], ["O", 0.9602, 0.2094, 0.6858], ["Ti", 0.7896, 0.7387, 0.689], ["Ti", 0.8058, 0.4204, 0.8473], ["N", 0.3729, 0.7915, 0.4888], ["N", 0.195, 0.7394, 0.9072], ["O", 0.7205, 0.467, 0.9277], ["O", 0.292, 0.3582, 0.893], ["Ti", 0.6934, 0.7604, 0.8463], ["O", 0.2163, 0.3941, 0.5667], ["O", 0.5349, 0.3051, 0.835], ["O", 0.8066, 0.292, 0.8836], ["O", 0.6322, 0.8362, 0.7946], ["Si", 0.3296, 0.0558, 0.5598], ["O", 0.2598, 0.64, 0.7788], ["Si", 0.0811, 0.7173, 0.4907], ["O", 0.8257, 0.8995, 0.4616], ["O", 0.0988, 0.8227, 0.627], ["O", 0.8635, 0.8474, 0.7164], ["Ti", 0.3076, 0.8392, 0.9278], ["O", 0.7875, 0.7904, 0.5272], ["O", 0.0017, 0.5392, 0.7972], ["O", 0.8975, 0.6185, 0.9505], ["O", 0.3393, 0.1146, 0.9271], ["O", 0.6062, 0.1781, 0.7175], ["O", 0.1951, 0.9404, 0.938], ["N", 0.76, 0.045, 0.6749], ["Ti", 0.6835, 0.9953, 0.7997], ["Ti", 0.3078, 0.4969, 0.7888], ["Ti", 0.6098, 0.0451, 0.5503], ["O", 0.8269, 0.2699, 0.5385], ["Ti", 0.9611, 0.2248, 0.8879], ["O", 0.4349, 0.2719, 0.4964], ["O", 0.6519, 0.44, 0.5722], ["O", 0.3908, 0.1125, 0.8489], ["Ti", 0.8961, 0.1406, 0.5505], ["Si", 0.4068, 0.0517, 0.8913], ["O", 0.6786, 0.2245, 0.6303], ["Ti", 0.7771, 0.4109, 0.5156], ["Si", 0.7587, 0.9086, 0.5045], ["Ti", 0.5256, 0.5403, 0.5596], ["O", 0.9324, 0.6865, 0.5716], ["O", 0.6025, 0.6788, 0.4619], ["Ti", 0.265, 0.7764, 0.7541], ["O", 0.0183, 0.7741, 0.7998], ["O", 0.3945, 0.9175, 0.8912], ["N", 0.3645, 0.3435, 0.9633], ["N", 0.8167, 0.4026, 0.7957], ["Ti", 0.139, 0.8963, 0.6733], ["N", 0.0176, 0.0043, 0.6747], ["O", 0.9959, 0.345, 0.8535], ["N", 0.596, 0.2079, 0.5498], ["O", 0.0926, 0.8531, 0.4838], ["Si", 0.8644, 0.6736, 0.53], ["Ti", 0.0784, 0.9119, 0.8037], ["O", 0.241, 0.3726, 0.485], ["Si", 0.387, 0.9737, 0.6448], ["O", 0.1295, 0.6101, 0.972], ["Ti", 0.6108, 0.9264, 0.6474], ["Si", 0.7532, 0.1043, 0.6289], ["N", 0.4616, 0.5891, 0.6111], ["O", 0.9164, 0.0873, 0.8667]]}, "structure_after_r2scan": {"lattice_angstrom": [[11.81, 0.0, 0.0], [0.0, 11.81, 0.0], [0.0, 0.0, 33.446]], "sites_fractional": [["In", 0.0018, 0.9606, 0.4514], ["In", 0.2404, 0.2467, 0.438], ["In", 0.9915, 0.5156, 0.447], ["In", 0.2747, 0.7428, 0.4357], ["In", 0.5414, 0.005, 0.4489], ["In", 0.7575, 0.2671, 0.4382], ["In", 0.5351, 0.4936, 0.4563], ["In", 0.7445, 0.7499, 0.4298], ["P", 0.113, 0.3807, 0.3996], ["P", 0.3865, 0.12, 0.4041], ["P", 0.1366, 0.876, 0.3968], ["P", 0.3954, 0.6014, 0.4001], ["P", 0.6246, 0.3819, 0.3958], ["P", 0.8859, 0.1179, 0.4051], ["P", 0.6185, 0.883, 0.3924], ["P", 0.8777, 0.6238, 0.3938], ["In", 0.9977, 0.2474, 0.3551], ["In", 0.2562, 0.0061, 0.3541], ["In", 0.0073, 0.7554, 0.3526], ["In", 0.2492, 0.4985, 0.3553], ["In", 0.4991, 0.2487, 0.3542], ["In", 0.7585, 0.009, 0.3539], ["In", 0.494, 0.7425, 0.353], ["In", 0.75, 0.5009, 0.3509], ["P", 0.125, 0.125, 0.309], ["P", 0.375, 0.375, 0.309], ["P", 0.125, 0.625, 0.309], ["P", 0.375, 0.875, 0.309], ["P", 0.625, 0.125, 0.309], ["P", 0.875, 0.375, 0.309], ["P", 0.625, 0.625, 0.309], ["P", 0.875, 0.875, 0.309], ["In", 0.0, 0.0, 0.2648], ["In", 0.25, 0.25, 0.2648], ["In", 0.0, 0.5, 0.2648], ["In", 0.25, 0.75, 0.2648], ["In", 0.5, 0.0, 0.2648], ["In", 0.75, 0.25, 0.2648], ["In", 0.5, 0.5, 0.2648], ["In", 0.75, 0.75, 0.2648], ["P", 0.125, 0.375, 0.2207], ["P", 0.375, 0.125, 0.2207], ["P", 0.125, 0.875, 0.2207], ["P", 0.375, 0.625, 0.2207], ["P", 0.625, 0.375, 0.2207], ["P", 0.875, 0.125, 0.2207], ["P", 0.625, 0.875, 0.2207], ["P", 0.875, 0.625, 0.2207], ["In", 0.0, 0.25, 0.1765], ["In", 0.25, 0.0, 0.1765], ["In", 0.0, 0.75, 0.1765], ["In", 0.25, 0.5, 0.1765], ["In", 0.5, 0.25, 0.1765], ["In", 0.75, 0.0, 0.1765], ["In", 0.5, 0.75, 0.1765], ["In", 0.75, 0.5, 0.1765], ["P", 0.125, 0.125, 0.1324], ["P", 0.375, 0.375, 0.1324], ["P", 0.125, 0.625, 0.1324], ["P", 0.375, 0.875, 0.1324], ["P", 0.625, 0.125, 0.1324], ["P", 0.875, 0.375, 0.1324], ["P", 0.625, 0.625, 0.1324], ["P", 0.875, 0.875, 0.1324], ["In", 0.0006, 0.997, 0.087], ["In", 0.2526, 0.2477, 0.0853], ["In", 0.9996, 0.5011, 0.0872], ["In", 0.2447, 0.7563, 0.0865], ["In", 0.4936, 0.0031, 0.0875], ["In", 0.7426, 0.2596, 0.086], ["In", 0.5008, 0.4983, 0.0891], ["In", 0.7532, 0.747, 0.0903], ["P", 0.1244, 0.3784, 0.0419], ["P", 0.382, 0.1276, 0.0381], ["P", 0.1172, 0.8736, 0.0391], ["P", 0.3734, 0.6224, 0.0473], ["P", 0.6279, 0.3955, 0.0415], ["P", 0.8729, 0.1263, 0.0426], ["P", 0.6131, 0.8558, 0.0484], ["P", 0.8764, 0.6326, 0.0444], ["In", 0.9864, 0.2674, 0.9982], ["In", 0.2284, 0.018, 0.997], ["In", 0.0017, 0.7259, 0.9915], ["In", 0.2655, 0.4975, 0.9996], ["In", 0.5046, 0.2749, 0.9957], ["In", 0.723, 0.0019, 0.0135], ["In", 0.499, 0.7307, 0.9991], ["In", 0.7522, 0.5389, 0.9911], ["N", 0.2711, 0.1657, 0.5517], ["O", 0.4412, 0.374, 0.5837], ["O", 0.9889, 0.0282, 0.5149], ["O", 0.321, 0.0015, 0.6075], ["N", 0.4709, 0.8322, 0.6386], ["N", 0.5547, 0.0622, 0.7922], ["Si", 0.0256, 0.3147, 0.7], ["Ti", 0.9454, 0.6595, 0.825], ["Si", 0.912, 0.4601, 0.767], ["Si", 0.6781, 0.0474, 0.7157], ["O", 0.1649, 0.6859, 0.5322], ["O", 0.3711, 0.8312, 0.9753], ["N", 0.9555, 0.6454, 0.4924], ["Si", 0.5744, 0.2427, 0.5034], ["Si", 0.1884, 0.6103, 0.9278], ["N", 0.9245, 0.6618, 0.6606], ["Si", 0.8827, 0.646, 0.9042], ["O", 0.9998, 0.9884, 0.7648], ["O", 0.12, 0.2485, 0.8994], ["Ti", 0.0717, 0.8529, 0.9058], ["Si", 0.9966, 0.115, 0.6484], ["Ti", 0.274, 0.7932, 0.5342], ["Ti", 0.1659, 0.2449, 0.5827], ["O", 0.9874, 0.4095, 0.6672], ["Ti", 0.9941, 0.5492, 0.6902], ["O", 0.7797, 0.0149, 0.5318], ["N", 0.319, 0.5608, 0.9394], ["Ti", 0.6238, 0.5935, 0.9109], ["O", 0.1502, 0.7937, 0.7162], ["O", 0.7482, 0.0518, 0.9189], ["O", 0.2868, 0.94, 0.6776], ["O", 0.7673, 0.0317, 0.7533], ["O", 0.1617, 0.2996, 0.7008], ["Si", 0.4041, 0.7085, 0.6218], ["O", 0.2308, 0.8797, 0.7879], ["Ti", 0.5137, 0.1964, 0.6768], ["Ti", 0.2473, 0.2392, 0.9366], ["N", 0.4943, 0.0527, 0.6575], ["O", 0.7163, 0.7888, 0.6556], ["O", 0.5687, 0.6976, 0.8688], ["O", 0.1501, 0.5625, 0.7002], ["N", 0.64, 0.2379, 0.9525], ["Si", 0.6292, 0.103, 0.9365], ["O", 0.0505, 0.1976, 0.5488], ["Ti", 0.1359, 0.0813, 0.5186], ["O", 0.3473, 0.7524, 0.5792], ["Ti", 0.9138, 0.9782, 0.7203], ["O", 0.9215, 0.2316, 0.9405], ["O", 0.1438, 0.6338, 0.455], ["O", 0.7974, 0.6881, 0.8167], ["O", 0.3198, 0.4153, 0.7415], ["O", 0.6257, 0.1502, 0.4707], ["Ti", 0.5962, 0.2986, 0.5949], ["Si", 0.2237, 0.5634, 0.6592], ["Ti", 0.3333, 0.3522, 0.5274], ["N", 0.6465, 0.3649, 0.4906], ["O", 0.3754, 0.243, 0.6947], ["O", 0.1594, 0.1842, 0.9767], ["O", 0.7035, 0.1098, 0.8425], ["O", 0.9707, 0.7307, 0.88], ["Si", 0.4258, 0.4392, 0.629], ["Si", 0.2899, 0.3489, 0.7003], ["O", 0.5605, 0.6708, 0.5457], ["O", 0.4398, 0.485, 0.516], ["O", 0.4894, 0.4627, 0.8959], ["O", 0.8695, 0.3921, 0.4704], ["O", 0.1249, 0.5717, 0.6248], ["N", 0.8904, 0.1092, 0.6104], ["O", 0.4408, 0.4984, 0.8177], ["O", 0.3051, 0.6749, 0.6546], ["O", 0.6631, 0.6935, 0.726], ["Ti", 0.7709, 0.3231, 0.9394], ["Ti", 0.5387, 0.1535, 0.8362], ["O", 0.8817, 0.5518, 0.7296], ["O", 0.2389, 0.9572, 0.5373], ["Si", 0.53, 0.4389, 0.8477], ["O", 0.6024, 0.9269, 0.7145], ["O", 0.8419, 0.378, 0.9857], ["N", 0.3077, 0.4413, 0.6588], ["O", 0.1549, 0.1107, 0.468], ["O", 0.6564, 0.4899, 0.8519], ["O", 0.122, 0.5215, 0.8973], ["O", 0.1085, 0.1713, 0.6278], ["Ti", 0.022, 0.6866, 0.6165], ["O", 0.2068, 0.4216, 0.82], ["O", 0.5938, 0.0212, 0.9727], ["Ti", 0.139, 0.3928, 0.8679], ["Si", 0.3719, 0.4385, 0.9226], ["O", 0.7575, 0.9138, 0.8541], ["Ti", 0.5338, 0.7566, 0.5014], ["O", 0.0816, 0.9343, 0.8569], ["Ti", 0.5711, 0.7978, 0.7461], ["O", 0.7549, 0.6974, 0.8975], ["O", 0.8906, 0.5458, 0.8699], ["N", 0.6145, 0.9035, 0.5008], ["O", 0.5414, 0.0891, 0.8976], ["Si", 0.7873, 0.0391, 0.8731], ["O", 0.9884, 0.3643, 0.7433], ["O", 0.788, 0.5484, 0.5307], ["N", 0.6676, 0.9953, 0.6027], ["O", 0.9786, 0.8509, 0.9474], ["O", 0.421, 0.7732, 0.7423], ["O", 0.4565, 0.0088, 0.5455], ["N", 0.6037, 0.6322, 0.9625], ["O", 0.522, 0.3508, 0.6478], ["O", 0.9609, 0.1989, 0.6867], ["Ti", 0.7966, 0.7188, 0.6944], ["Ti", 0.8062, 0.4208, 0.8472], ["N", 0.3761, 0.778, 0.4909], ["N", 0.1911, 0.7431, 0.9084], ["O", 0.7194, 0.4681, 0.9276], ["O", 0.2894, 0.3616, 0.8937], ["Ti", 0.6908, 0.7611, 0.8472], ["O", 0.221, 0.3791, 0.5684], ["O", 0.539, 0.3069, 0.836], ["O", 0.8038, 0.2917, 0.8833], ["O", 0.629, 0.8351, 0.7966], ["Si", 0.3326, 0.038, 0.5618], ["O", 0.2581, 0.6346, 0.779], ["Si", 0.0844, 0.7038, 0.4921], ["O", 0.8293, 0.89, 0.4631], ["O", 0.1052, 0.8125, 0.6268], ["O", 0.8681, 0.8318, 0.7197], ["Ti", 0.3034, 0.8451, 0.9284], ["O", 0.7881, 0.7775, 0.5281], ["O", 0.9938, 0.5409, 0.795], ["O", 0.8973, 0.6195, 0.9505], ["O", 0.3383, 0.1175, 0.9282], ["O", 0.6096, 0.1654, 0.7178], ["O", 0.1901, 0.945, 0.9383], ["N", 0.7617, 0.029, 0.6756], ["Ti", 0.6825, 0.9935, 0.8008], ["Ti", 0.3074, 0.4922, 0.7887], ["Ti", 0.613, 0.0304, 0.5521], ["O", 0.8319, 0.2572, 0.5389], ["Ti", 0.9589, 0.2263, 0.8877], ["O", 0.4399, 0.2582, 0.4988], ["O", 0.6522, 0.4259, 0.5732], ["O", 0.3896, 0.1177, 0.8495], ["Ti", 0.9001, 0.1272, 0.5515], ["Si", 0.4047, 0.056, 0.8918], ["O", 0.6771, 0.2087, 0.6321], ["Ti", 0.7833, 0.3983, 0.5164], ["Si", 0.7615, 0.8968, 0.5058], ["Ti", 0.5287, 0.5279, 0.5606], ["O", 0.9341, 0.6772, 0.5727], ["O", 0.6054, 0.6669, 0.4635], ["Ti", 0.2666, 0.7696, 0.7535], ["O", 0.0212, 0.7731, 0.8005], ["O", 0.3919, 0.9219, 0.8916], ["N", 0.3631, 0.3467, 0.9636], ["N", 0.8126, 0.4021, 0.7956], ["Ti", 0.1419, 0.8854, 0.6736], ["N", 0.0186, 0.9928, 0.6759], ["O", 0.992, 0.3491, 0.8541], ["N", 0.601, 0.1929, 0.5516], ["O", 0.0998, 0.8395, 0.4857], ["Si", 0.8663, 0.6615, 0.5311], ["Ti", 0.0845, 0.9091, 0.8041], ["O", 0.2425, 0.3556, 0.487], ["Si", 0.3909, 0.9572, 0.6466], ["O", 0.129, 0.6113, 0.9728], ["Ti", 0.6173, 0.9068, 0.6493], ["Si", 0.7543, 0.0903, 0.6298], ["N", 0.463, 0.5736, 0.6122], ["O", 0.9143, 0.0856, 0.8682]]}, "definitions": "The barrier for holes is the channel's valence edge less the insulator's, and that for electrons is the insulator's conduction edge less the channel's. By our own rule, the glass's valence edge passes over one filled level for every 20 anions, which in oxides usually puts it 0.2 to 0.7 eV under the highest, and with nitrogen can put it further. Its conduction edge passes over up to as many empty levels that are spread over fewer than ten atoms.", "run_times": ["r²SCAN and HSE06 on the channel's crystal in our DFT code (8 atoms): 28 s on 16 vCPUs (AMD EPYC).", "melt, quench and vibrations of the glass with PET-MAD, 6 runs (113 atoms): 1,363 to 2,914 s each on 4 vCPUs (AMD EPYC, Intel Xeon).", "r²SCAN relaxation of the glass in our DFT code, 6 runs (113 atoms): 298 to 844 s each on 16 vCPUs (Intel Xeon).", "levels of the glass in our DFT code, once with HSE06 and twice with dielectric-dependent PBE0, 6 runs (113 atoms): 553 to 2,884 s each on 16 vCPUs (AMD EPYC, Intel Xeon).", "melt and quench of the insulator on the channel with PET-MAD, 10 runs (254 atoms): 646 to 1,513 s each on 16 vCPUs (AMD EPYC, Intel Xeon).", "r²SCAN relaxation of the stack in our DFT code, 10 runs (254 atoms): 183 to 639 s each on 16 vCPUs (AMD EPYC, Intel Xeon)."]}